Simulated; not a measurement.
{"formula": "TaMoN", "space_group": "P4/nmm", "property": "electron–phonon coupling and superconductivity", "method": {"name": "Harmonic phonons and their coupling to the electrons by linear response in PBEsol, with spin–orbit coupling, and then the isotropic Eliashberg equations, with an assumed μ* of 0.13, the conventional value (arXiv:cond-mat/9604124), which we take at the phonons' root mean square energy", "program": "dft", "known_error": "In our tests on 11 heavy superconductors it gave 0.4 to 3.4 times the measured transition temperatures, and typically 0.8 times."}, "notes": ["The mesh of phonons stands for a supercell 12 Å wide. The electrons' smearing of 0.4 eV, with which the phonons were calculated, can hide a weak charge-density wave. For the sums over the Fermi surface, the phonons and their coupling were interpolated onto a much denser mesh.", "A transition temperature of zero means that none was found down to 0.1 K.", "Our own script gets the gap at 0 K, which is Δ and not 2Δ, from the isotropic transition by Mitrović's fit, the coherence length from that gap, and the penetration depth from λ and the plasma energy, as means over directions for a crystal without defects.", "It's in PBEsol since the DFT code's linear response in r²SCAN doesn't take spin–orbit coupling."], "caution": "Some of these results are doubtful; see the notes after them.", "structure": {"origin_choice": 2, "cell": {"a": 3.077, "c": 7.813}, "sites": [["Ta", "2c", 0.25, 0.25, 0.1663], ["Mo", "2c", 0.25, 0.25, 0.597], ["N", "2c", 0.25, 0.25, 0.8768]], "relaxed_in": "r²SCAN", "starting_structure": "a measured one from the Crystallography Open Database"}, "values": {"electron_phonon_coupling_lambda": 0.38, "lambda_by_the_element_that_moves": {"Ta": 0.24, "Mo": 0.09, "N": 0.05}, "three_lowest_branches_share_of_lambda_percent": 36, "most_strongly_coupled_share_of_the_zone_that_gives_half_of_lambda_percent": 28, "superconducting_temperature_K": 0.28, "superconducting_temperature_at_other_mu_star_K": {"0.10": 0.72, "0.16": 0}, "superconducting_temperature_anisotropic_K": 4.1, "superconducting_temperature_by_mcmillans_formula_K": 0.32, "superconducting_temperature_by_allen_and_dynes_formula_K": 0.33, "superconducting_gap_meV": 0.043, "gap_spread_percent": 250, "london_penetration_depth_nm": 42, "coherence_length_nm": 2800, "sommerfeld_coefficient_with_phonon_enhancement_mJ_per_K2_per_mol_of_formula_units": 2.1, "states_of_both_spins_at_fermi_level_per_eV_per_atom": 0.22, "plasma_energy_eV": 5.5, "root_mean_square_fermi_speed_1e6_m_per_s": 0.8, "coupling_weighted_logarithmic_mean_phonon_energy_meV": 22, "coupling_weighted_root_mean_square_phonon_energy_meV": 31, "lambda_times_mean_square_phonon_energy_meV2": 370, "phonon_energy_below_which_half_of_lambda_lies_meV": 19, "highest_phonon_energy_meV": 77}, "ground_state": {"method": "r²SCAN", "program": "dft", "energy_above_hull_meV_per_atom": 19, "magnetic_order": "none"}, "notes_on_the_results": {"notes": ["The values aren't for the structure given, but for the one to which it relaxes again in PBEsol without spin–orbit coupling, where its volume is 1.6% smaller.", "The density of states is averaged over much less than 0.1 eV, and a mean over that range differs from it.", "The anisotropic transition temperature is from equations that let the gap vary over the Fermi surface, and follow the density of states away from the Fermi level. At a quarter of that temperature, the middle 90% of the states at the Fermi level have gaps of 0.01 to 0.75 meV, a spread of 247% of their mean. Those gaps fall into two groups, with about 55% of the states near 0.04 and the rest near 0.60 meV.", "With an eighth of the points on the mesh for the Fermi surface, λ comes out 2% higher, and the transition within 0.1 K. The full mesh's density of states is within 3% of the converged one. The phonons' own mesh wasn't refined. At q = (0, 0, 0.5), q = (0.5, 0, 0.5) and q = (0.5, 0.5, 0.5) in the reciprocal axes of the cell that is given, where a distortion would double the primitive cell, the phonons are merely interpolated, so an instability there could be missed.", "The anisotropic transition temperature is over three times the isotropic one. It and the gaps' spread may rest on the coupling between a few states, which the mesh may not resolve."]}, "run_times": {"this_property": ["PBEsol single point, 2 runs (6 atoms): 4 s (128 k-points) and 9 s (1,152 k-points) on 4 vCPUs (AMD EPYC).", "PBEsol relaxation (6 atoms, 486 k-points, 6 steps): 7 s on 4 vCPUs (AMD EPYC).", "PBEsol+SOC DFPT electron–phonon coupling with its ground state, Boltzmann resistivity and Eliashberg equations (6 atoms, 432 k-points, 16-point q-mesh, 8,192-point fine k- and q-mesh): 33 min on 60 vCPUs (Intel Xeon).", "Together these used 33 vCPU-hours."]}}